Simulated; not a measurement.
{"formula": "C8H16CuN8Ni", "space_group": "P-1", "property": "Bader charges", "method": {"name": "r²SCAN+rVV10, with Bader's analysis of the density", "program": "our DFT code", "known_error": "In our tests on over 100 crystals, our DFT code's and VASP's mean charges of an element differed by 0.01 e in the median, and by about 0.3 e at most, in perchlorates, where our DFT code's match a calculation with all the electrons."}, "notes": ["Sites are numbered by element in the order of the structure's list, and are given only where an element's atoms differ by 0.05 e or more.", "A Bader charge is not an oxidation state: in a salt it's usually smaller, and in an alloy it also counts how the atoms share the space.", "Our own script averages the atoms' charges, and gives any maximum of the density on a bond between two like atoms of a non-metal or metalloid to those atoms.", "The remaining notes are on the crystal's structure and ground state.", "Without a U, the gap in r²SCAN+rVV10 of a compound with moments on an open d shell can be several times too narrow.", "r²SCAN+rVV10 can choose the wrong magnetic order, or give one to a crystal that really has none."], "caution": "The crystal's structure or ground state is in some doubt; see the notes after the results.", "values": {"mean_charges_e": {"Cu": 1.09, "Ni": 0.76, "C": 0.58, "N": -1.28, "H": 0.24}, "charges_of_unlike_sites_e": {"C1": 0.34, "C2": 0.33, "C3": 0.82, "C4": 0.81, "N1": -1.13, "N2": -1.11, "N3": -1.44, "N4": -1.43, "H1": 0.45, "H2": 0.04, "H3": 0.43, "H4": 0.42, "H5": 0.43, "H6": 0.03, "H7": 0.06, "H8": 0.03}, "mean_basin_volumes_Å3": {"Cu": 9.9, "Ni": 12.7, "C": 9.4, "N": 16.7, "H": 5.0}}, "structure": {"cell": {"a": 6.367, "b": 6.923, "c": 7.831, "alpha": 105.86, "beta": 91.54, "gamma": 107.15}, "sites": [["Cu", "1a", 0, 0, 0], ["Ni", "1h", 0.5, 0.5, 0.5], ["C", "2i", 0.2265, 0.0621, 0.7009], ["C", "2i", 0.2971, 0.2752, 0.8415], ["C", "2i", 0.2824, 0.5773, 0.4033], ["C", "2i", 0.4032, 0.247, 0.3226], ["N", "2i", 0.1132, 0.2819, 0.951], ["N", "2i", 0.1621, 0.898, 0.7937], ["N", "2i", 0.1444, 0.6174, 0.3324], ["N", "2i", 0.3412, 0.0918, 0.2037], ["H", "2i", 0.0103, 0.6997, 0.1232], ["H", "2i", 0.0805, 0.0489, 0.617], ["H", "2i", 0.0751, 0.7555, 0.7061], ["H", "2i", 0.1594, 0.4041, 0.0662], ["H", "2i", 0.3025, 0.8807, 0.844], ["H", "2i", 0.3365, 0.4028, 0.7784], ["H", "2i", 0.357, 0.042, 0.6169], ["H", "2i", 0.4436, 0.2923, 0.9275]], "relaxed_in": "r²SCAN+rVV10", "starting_structure": "a measured one from the Crystallography Open Database"}, "ground_state": {"method": "r²SCAN+rVV10", "program": "our DFT code", "energy_above_hull_meV_per_atom": 163, "magnetic_order": "ferromagnetic", "kind_of_order_is_decided_in_this_method": false}, "notes_on_the_results": {"notes": ["The remaining notes are on the crystal's structure and ground state.", "Its volume ends 8% smaller than in the measured structure from which it began. The calculation leaves out thermal and zero-point expansion.", "The magnetic order is undecided, since the lowest states are too close to rank with confidence.", "The gap depends on the order: in r²SCAN+rVV10 and on the same k-points, another state, with opposed spins and no net moment, has a gap that is 0.06 eV wider."]}, "run_times": {"this_property": ["Our DFT code, r²SCAN+rVV10 single point with Bader charges (34 atoms, 144 k-points, spin-polarised): 61 s on 16 vCPUs (AMD EPYC)."]}}